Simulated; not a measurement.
{"material": "amorphous SiO₂/largely crystalline HfO₂ with an oxide layer of Dy, at 10.9×10¹⁴ cations/cm²", "family": "thinner and thicker dipole layers between amorphous silica and largely crystalline hafnia", "design": {"dopant": "Dy", "codopant": null, "share": 50, "cations": 12}, "added_cations_1e14_per_cm2": {"Dy": 10.88}, "method": "Learned potentials made this structure. NEP89 quenched the two films, and PET-MAD relaxed them, and then, with every mass set to 25 u, melted the middle of the stack at 5000 K, held it at 3200 K for 4.5 ps, cooled it to 1400 K in 9 ps and then to 100 K, and relaxed it. r²SCAN in our DFT code at 500 eV (PAW, Γ point, dipole correction) then relaxed it for up to 12 steps, towards 0.12 eV/Å. Atoms tagged 0 stayed where the potentials put them, and those tagged 2 moved as one body. The undoped stacks' and crystalline oxides' values were calculated beforehand in our DFT code, with the same PAW files. A threshold shift is the vacuum step of a blank, which is the same stack with a layer of HfO₂, less this stack's. The learned potential is poor for open 4f shells, so it melted Y in place of Dy, and only the DFT relaxation tells the two apart. There Dy is trivalent, with its 4f electrons held in the core, so their levels are left out of the gap. The blank's layer has as many cations as this one. What HSE06 adds to the blank is taken from a blank with eight. No cell was tested for whether bonds still join the silica to the hafnia.", "check_against_measurements": "At this dose the method failed its check. With La, Al and Y, mean shifts from the blank were 0.37 V off, where predicting no shift gives 0.29, though the three came out in the measured order. From the stack with no layer, which wasn't the check's zero, they were 0.20 V off. The measured values were interpolated or scaled from other doses, and the other elements and quantities are unchecked at this one. Measured with Dy alone, in other stacks: about −0.25 V from a 1 nm cap, of which an unknown share reached the interface (Van Elshocht et al., Journal of Vacuum Science and Technology B 27, 209, 2009).", "limits": "There is no silicon channel, gate metal or fixed charge, and the layer was put at the interface by hand. The potentials have no explicit long-range electrostatics. PET-MAD's energies favour large dipoles more than r²SCAN's do, so it probably exaggerates differences between layers. The slab's free faces can set its gap. The melt's height is fixed by an assumed volume for each oxide, which the added thickness mostly repeats.", "note": "This is one small glass. Its step scatters from glass to glass by 0.6 to 1.2 V, depending on the layer, so only the mean of many is a prediction. A state's shares are as our DFT code divides it among the atoms, and another division would give other shares.", "caution": "Some of these results are doubtful; see the notes after them.", "zero_of_the_shifts": "The blank only adds HfO₂ to HfO₂, which should shift nothing, yet its vacuum step lies 0.41 ± 0.05 V from that of the stack with no layer, for an unknown cause. So the zero of these shifts is unsure by about that much, and those from the blank were mostly more negative than the measured ones.", "threshold_shift_of_all_cells_V": {"mean": -0.648, "standard_error": 0.07, "cells": 127, "mean_from_the_stack_with_no_layer": -0.243}, "r2SCAN": {"vacuum_step_hafnia_less_silica_eV": -1.587, "slab_gap_eV": 4.117, "highest_filled_state_shares": {"Si": 0.03, "O": 0.96, "Hf": 0.0, "Dy": 0.02}, "lowest_empty_state_shares": {"Si": 0.0, "O": 0.4, "Hf": 0.6, "Dy": 0.0}, "threshold_shift_V": -0.995, "largest_force_left_eV_per_angstrom": 0.101, "dopants": {"Dy": {"effective_coordination_number": 5.11, "oxygen_bond_angstrom": 2.258, "share_of_its_oxygens_on_Si": 0.58, "share_of_its_oxygens_on_Hf": 0.28}}, "Si_O_Si_bridges": 38, "oxygens_on_one_Si": 20, "O_O_bonds": 0}, "structure_from_the_learned_potentials": {"cell_angstrom": [10.5, 10.5, 31.0], "elements": "Si O O O O O Si O O O O O Si Si O Si O O O Si O O O Si O Si Si Si O O Si Si O Si Si Si O O O Si Si O Si O O Si O O O O O Si O Si O O O O Si O Si O Si O O O O O O O O O O O O O O O Hf Hf O O O O O Hf Hf Hf Hf O O O O O O O Hf O Hf Hf O Hf O Hf Hf O O O O O Hf O O O O O O Hf O O O Hf O O Hf Hf O Hf O O Hf O Hf Hf O Hf O O O O O O Hf Hf O O Dy Dy O Dy Dy O Dy O O Dy Dy O Dy O Dy O O Dy O Dy O O O O O O Dy O", "tags": "110111110011111110000100100001110110001000001000001010101010001011100111111222121221212111212211212222212221112112122112121111122212212211122211111111111111111111111111111111", "positions_angstrom": [[10.477, 1.452, 12.147], [0.906, 4.899, 13.126], [5.498, 1.942, 8.042], [5.122, 7.658, 12.274], [9.057, 2.134, 12.739], [3.55, 7.85, 10.246], [2.439, 6.81, 9.692], [2.559, 4.62, 15.273], [8.62, 5.064, 6.943], [3.021, 6.167, 8.249], [4.489, 1.853, 12.818], [8.026, 3.828, 11.065], [4.899, 8.508, 10.877], [7.621, 2.717, 12.173], [4.469, 4.973, 12.541], [0.764, 6.088, 12.049], [9.605, 5.897, 11.723], [2.45, 4.68, 6.04], [6.457, 4.384, 8.271], [3.416, 8.642, 6.504], [3.221, 0.674, 7.682], [8.165, 5.924, 9.525], [1.993, 8.897, 7.299], [6.089, 3.212, 7.22], [7.052, 5.977, 12.112], [8.752, 9.887, 7.565], [2.376, 6.126, 6.734], [6.188, 8.374, 8.054], [5.011, 3.895, 6.217], [4.085, 1.671, 10.177], [3.88, 7.463, 18.112], [5.018, 1.184, 11.464], [9.232, 0.253, 6.265], [8.187, 5.436, 11.058], [3.149, 0.486, 15.066], [0.744, 7.982, 7.826], [3.233, 3.182, 8.035], [9.786, 8.64, 7.737], [1.073, 7.636, 9.355], [7.53, 5.58, 8.058], [8.826, 3.444, 6.844], [0.48, 1.343, 7.882], [0.002, 1.269, 6.323], [3.533, 9.895, 5.473], [0.956, 7.534, 12.68], [3.462, 3.5, 6.436], [7.404, 2.807, 6.372], [4.726, 8.61, 7.437], [8.807, 0.345, 8.884], [3.287, 2.171, 5.529], [5.572, 6.429, 14.435], [3.953, 1.818, 8.584], [4.468, 10.348, 15.874], [2.821, 0.724, 6.076], [1.859, 5.782, 10.825], [9.991, 2.781, 5.916], [6.628, 1.622, 11.456], [9.069, 2.975, 8.386], [5.546, 6.107, 12.815], [6.768, 6.92, 7.636], [9.789, 1.638, 8.943], [0.836, 6.633, 6.896], [1.68, 5.83, 15.929], [7.237, 9.408, 7.391], [4.889, 10.052, 11.368], [10.355, 0.079, 13.051], [1.303, 2.202, 12.585], [3.229, 7.18, 5.822], [1.272, 0.677, 5.562], [10.297, 1.619, 10.493], [7.08, 3.384, 13.547], [6.035, 8.421, 9.691], [1.301, 0.009, 19.799], [9.064, 5.369, 21.698], [9.034, 1.857, 21.892], [10.154, 5.356, 25.478], [2.097, 5.362, 25.517], [7.665, 3.614, 23.709], [2.546, 1.828, 20.047], [0.949, 0.107, 25.098], [2.444, 1.789, 18.019], [10.191, 3.606, 23.52], [2.098, 8.856, 25.517], [6.299, 5.282, 21.613], [4.899, 5.368, 25.459], [10.439, 0.064, 21.432], [3.529, 8.861, 23.982], [10.469, 3.569, 21.405], [2.495, 5.233, 20.056], [3.865, 8.854, 21.887], [4.9, 1.868, 25.46], [1.066, 1.83, 21.542], [10.191, 7.108, 23.521], [4.94, 7.113, 23.5], [1.259, 3.619, 19.721], [6.347, 1.806, 21.657], [8.782, 5.364, 24.005], [1.112, 8.873, 21.7], [8.782, 1.864, 24.004], [0.949, 7.109, 25.099], [7.667, 7.116, 23.709], [6.19, 0.116, 25.092], [4.899, 8.866, 25.456], [2.603, 8.926, 20.249], [0.951, 3.608, 25.099], [2.411, 0.108, 23.699], [4.939, 3.611, 23.504], [6.405, 8.943, 21.461], [6.855, 6.999, 19.926], [1.078, 5.279, 21.61], [6.192, 3.615, 25.092], [3.827, 3.526, 19.74], [4.339, 7.718, 19.698], [7.339, 5.366, 25.522], [3.809, 1.909, 21.821], [2.414, 3.611, 23.702], [10.154, 8.864, 25.476], [7.939, 8.808, 20.004], [3.836, 0.144, 19.935], [2.101, 1.858, 25.517], [7.736, 8.756, 17.937], [6.192, 7.116, 25.089], [3.8, 5.429, 21.631], [8.082, 6.395, 15.527], [5.374, 7.131, 21.389], [7.795, 5.206, 20.067], [9.483, 7.421, 19.649], [3.53, 1.861, 23.985], [7.342, 1.867, 25.527], [7.663, 0.118, 23.71], [5.171, 3.58, 21.334], [7.339, 8.867, 25.523], [3.53, 5.363, 23.984], [5.206, 0.108, 21.382], [2.411, 7.111, 23.698], [8.781, 8.867, 24.003], [9.063, 0.125, 19.95], [6.54, 0.265, 19.513], [3.694, 5.834, 18.178], [4.938, 0.114, 23.504], [10.159, 1.858, 25.473], [10.19, 0.104, 23.518], [0.048, 7.121, 21.372], [7.793, 1.799, 20.258], [9.966, 1.546, 17.39], [1.356, 5.08, 17.408], [3.35, 3.578, 17.098], [9.301, 5.056, 14.246], [9.148, 3.403, 19.821], [6.191, 10.116, 17.368], [5.74, 2.26, 14.828], [6.63, 3.513, 19.816], [0.973, 0.017, 17.588], [0.168, 6.267, 15.508], [5.085, 7.79, 17.023], [4.249, 8.167, 14.837], [2.794, 3.59, 13.248], [10.157, 9.23, 16.156], [6.354, 5.749, 16.534], [9.455, 3.429, 15.585], [10.049, 3.708, 17.717], [2.707, 8.622, 18.098], [9.082, 8.806, 21.842], [9.304, 1.27, 15.344], [1.619, 0.387, 15.585], [0.863, 9.04, 14.205], [8.265, 5.32, 18.05], [1.687, 7.079, 20.016], [2.525, 7.224, 15.67], [3.036, 9.797, 13.912], [3.476, 2.102, 15.101], [7.189, 0.901, 15.864], [9.292, 7.382, 17.069], [5.428, 3.78, 16.365]]}, "structure_after_r2SCAN": {"cell_angstrom": [10.5, 10.5, 31.0], "elements": "Si O O O O O Si O O O O O Si Si O Si O O O Si O O O Si O Si Si Si O O Si Si O Si Si Si O O O Si Si O Si O O Si O O O O O Si O Si O O O O Si O Si O Si O O O O O O O O O O O O O O O Hf Hf O O O O O Hf Hf Hf Hf O O O O O O O Hf O Hf Hf O Hf O Hf Hf O O O O O Hf O O O O O O Hf O O O Hf O O Hf Hf O Hf O O Hf O Hf Hf O Hf O O O O O O Hf Hf O O Dy Dy O Dy Dy O Dy O O Dy Dy O Dy O Dy O O Dy O Dy O O O O O O Dy O", "tags": "110111110011111110000100100001110110001000001000001010101010001011100111111222121221212111212211212222212221112112122112121111122212212211122211111111111111111111111111111111", "positions_angstrom": [[10.534, 1.394, 12.067], [0.944, 4.774, 12.92], [5.498, 1.942, 8.042], [5.156, 7.612, 12.194], [9.112, 2.112, 12.628], [3.541, 7.872, 10.221], [2.454, 6.81, 9.661], [2.726, 4.692, 14.908], [8.62, 5.064, 6.943], [3.021, 6.167, 8.249], [4.589, 1.79, 12.718], [8.11, 3.803, 10.941], [4.915, 8.484, 10.819], [7.686, 2.69, 12.034], [4.54, 4.903, 12.195], [0.824, 6.001, 11.896], [9.658, 5.864, 11.616], [2.45, 4.68, 6.04], [6.457, 4.384, 8.271], [3.416, 8.642, 6.504], [3.221, 0.674, 7.682], [8.232, 5.952, 9.464], [1.993, 8.897, 7.299], [6.089, 3.212, 7.22], [7.11, 5.945, 11.998], [8.752, 9.887, 7.565], [2.376, 6.126, 6.734], [6.188, 8.374, 8.054], [5.011, 3.895, 6.217], [4.092, 1.652, 10.166], [4.062, 7.465, 17.653], [5.105, 1.141, 11.363], [9.232, 0.253, 6.265], [8.245, 5.414, 10.962], [3.22, 0.512, 14.694], [0.744, 7.982, 7.826], [3.233, 3.182, 8.035], [9.786, 8.64, 7.737], [1.08, 7.632, 9.354], [7.53, 5.58, 8.058], [8.826, 3.444, 6.844], [0.48, 1.343, 7.882], [0.002, 1.269, 6.323], [3.533, 9.895, 5.473], [1.068, 7.456, 12.458], [3.462, 3.5, 6.436], [7.404, 2.807, 6.372], [4.726, 8.61, 7.437], [8.807, 0.345, 8.884], [3.287, 2.171, 5.529], [5.553, 6.28, 14.241], [3.953, 1.818, 8.584], [4.612, 10.416, 15.424], [2.821, 0.724, 6.076], [1.912, 5.675, 10.689], [9.991, 2.781, 5.916], [6.706, 1.59, 11.308], [9.069, 2.975, 8.386], [5.583, 6.008, 12.634], [6.768, 6.92, 7.636], [9.789, 1.638, 8.943], [0.836, 6.633, 6.896], [1.805, 5.864, 15.557], [7.237, 9.408, 7.391], [4.972, 10.022, 11.298], [10.334, 0.02, 12.936], [1.392, 2.07, 12.516], [3.229, 7.18, 5.822], [1.272, 0.677, 5.562], [10.358, 1.614, 10.446], [7.114, 3.367, 13.379], [6.067, 8.378, 9.677], [1.544, -0.033, 19.384], [9.302, 5.335, 21.218], [9.27, 1.789, 21.385], [10.402, 5.301, 24.971], [2.345, 5.307, 25.01], [7.913, 3.559, 23.202], [2.759, 1.775, 19.575], [1.197, 0.052, 24.591], [2.555, 1.743, 17.584], [10.439, 3.551, 23.014], [2.346, 8.801, 25.01], [6.526, 5.207, 21.135], [5.147, 5.313, 24.952], [10.662, 0.011, 20.949], [3.777, 8.806, 23.476], [10.706, 3.522, 20.919], [2.694, 5.195, 19.572], [4.106, 8.81, 21.393], [5.148, 1.812, 24.954], [1.297, 1.792, 21.073], [10.439, 7.053, 23.014], [5.188, 7.058, 22.994], [1.469, 3.579, 19.246], [6.593, 1.756, 21.16], [9.03, 5.309, 23.498], [1.341, 8.818, 21.234], [9.03, 1.809, 23.498], [1.197, 7.054, 24.593], [7.915, 7.061, 23.203], [6.438, 0.061, 24.586], [5.147, 8.81, 24.95], [2.828, 8.887, 19.791], [1.199, 3.553, 24.593], [2.659, 0.053, 23.192], [5.187, 3.556, 22.997], [6.633, 8.88, 20.989], [7.074, 6.926, 19.453], [1.316, 5.235, 21.128], [6.44, 3.56, 24.585], [4.029, 3.491, 19.232], [4.569, 7.697, 19.216], [7.587, 5.311, 25.015], [4.057, 1.853, 21.315], [2.662, 3.556, 23.195], [10.402, 8.809, 24.97], [8.139, 8.759, 19.536], [4.081, 0.098, 19.417], [2.349, 1.802, 25.01], [7.856, 8.678, 17.503], [6.44, 7.061, 24.582], [4.034, 5.388, 21.121], [8.144, 6.336, 15.184], [5.601, 7.068, 20.895], [8.008, 5.129, 19.617], [9.703, 7.385, 19.148], [3.778, 1.806, 23.478], [7.59, 1.812, 25.02], [7.911, 0.062, 23.204], [5.395, 3.518, 20.818], [7.587, 8.812, 25.016], [3.778, 5.308, 23.478], [5.446, 0.06, 20.876], [2.659, 7.056, 23.191], [9.029, 8.812, 23.496], [9.304, 0.049, 19.452], [6.77, 0.188, 19.077], [3.939, 5.834, 17.674], [5.186, 0.059, 22.997], [10.407, 1.803, 24.966], [10.438, 0.049, 23.011], [0.274, 7.079, 20.874], [8.034, 1.742, 19.757], [10.047, 1.502, 17.085], [1.533, 5.122, 17.049], [3.457, 3.566, 16.713], [9.334, 4.963, 13.972], [9.353, 3.371, 19.375], [6.285, 10.021, 16.993], [5.817, 2.15, 14.641], [6.837, 3.442, 19.313], [1.037, -0.023, 17.236], [0.265, 6.22, 15.154], [5.248, 7.846, 16.571], [4.362, 8.194, 14.448], [2.878, 3.563, 12.994], [10.258, 9.191, 15.847], [6.417, 5.706, 16.238], [9.586, 3.335, 15.26], [10.241, 3.671, 17.304], [2.888, 8.605, 17.654], [9.317, 8.747, 21.349], [9.411, 1.153, 15.026], [1.712, 0.343, 15.254], [0.987, 8.963, 13.975], [8.46, 5.244, 17.62], [1.91, 7.043, 19.538], [2.585, 7.29, 15.255], [3.096, 9.801, 13.556], [3.492, 2.143, 14.847], [7.316, 0.795, 15.556], [9.403, 7.3, 16.698], [5.552, 3.706, 16.102]]}, "notes_on_the_results": {"known_limit": "Where our DFT code holds a lanthanide's 4f shell in the core, it uses pslibrary's PAW files with an added f projector. That projector was set by agreement with VASP, so a repeat in VASP isn't wholly independent. "}, "run_times": ["melt and quench of 2 cells with the learned potential PET-MAD, 64 runs (174 atoms): 2,479 to 5,408 s each on 4 vCPUs (AMD EPYC, Intel Xeon).", "r²SCAN relaxation in our DFT code, 127 runs (174 atoms): 151 to 1,354 s each on 16 vCPUs (AMD EPYC, Intel Xeon).", "HSE06 single point in our DFT code, 4 runs (174 atoms): 646 to 1,273 s each on 16 vCPUs (AMD EPYC, Intel Xeon)."]}